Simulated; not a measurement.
{"formula": "LaV2Al20", "space_group": "Fd-3m", "property": "sound speeds, the Debye temperature, and rough estimates of the thermal conductivity", "method": {"name": "Christoffel's equation for sound, starting from the crystal as relaxed in PBE+D3", "program": "dft", "run_in": "PBE+D3", "by_quantity": ["Debye temperature, longitudinal speed of sound, transverse speed of sound: PBE+D3, from the elastic constants"], "in_general": "The elastic constants, from strained cells in the ground state's own method, give the speeds and the Debye temperature. Cahill's model gives the conductivity of a glass, and Slack's formula a rough one for the crystal, with no scattering calculated and the anharmonicity guessed from Poisson's ratio. In our test on 51 measured crystals, with r²SCAN's elastic constants, Slack's was typically off by a factor of 2.6, either way. The ground state's own program gives the stresses. Our own scripts fit the elastic constants to them, and apply the published formulas."}, "structure": {"origin_choice": 2, "cell": {"a": 14.401}, "sites": [["La", "8a", 0.125, 0.125, 0.125], ["V", "16d", 0.5, 0.5, 0.5], ["Al", "16c", 0, 0, 0], ["Al", "48f", 0.4873, 0.125, 0.125], ["Al", "96g", 0.0587, 0.0587, 0.3263]], "relaxed_in": "PBE+D3", "starting_structure": "a measured one from the Crystallography Open Database"}, "values": {"longitudinal_sound_speed_of_a_polycrystal_in_km/s": 7.34, "shear_sound_speed_of_a_polycrystal_in_km/s": 4.4, "Debye_mean_of_the_sound_speeds_in_km/s": 4.87, "highest_sound_speed_in_any_direction_in_km/s": 7.48, "lowest_sound_speed_in_any_direction_in_km/s": 4.16, "acoustic_impedance_of_a_polycrystal_in_MRayl": 25.5, "Debye_temperature_from_the_elastic_constants_in_K": 572, "least_lattice_thermal_conductivity_at_300_K_by_Cahill's_model_in_W/(m_K)": 1.14, "lattice_thermal_conductivity_at_300_K_by_Slack's_formula_in_W/(m_K)": null}, "notes_on_the_results": {"notes": ["Sound, from the elastic constants by the DFT code's PBE+D3: in a polycrystal 7.34 km/s lengthwise and 4.40 in shear, from a bulk modulus of 97.6 GPa, a shear modulus of 67.2 GPa and a density of 3.47 g/cm³. Its acoustic impedance is 25.5 MRayl.", "The three waves' speeds in km/s are 7.16, 4.57 and 4.57 along a. Over all directions they range from 4.16 to 7.48.", "Debye temperature: 572 K, from a mean speed of 4.87 km/s, which is over the single crystal's directions and weights the slowest waves most.", "Cahill's model gives 1.14 W/(m K) at 300 K for the conductivity that its lattice would have as a glass, which is roughly the least that it could have.", "In PBE+D3 it is a metal, whose electrons carry and scatter heat, so Slack's estimate is left out."]}, "run_times": {"this_calculation": ["PBE+D3 relaxation in a fixed cell for the elastic constants, 2 runs (46 atoms, 7×7×7 k-mesh, 4 steps): 69 to 97 s each on 16 vCPUs (AMD EPYC)."]}}